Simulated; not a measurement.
{"formula": "K2EuGeSe5", "space_group": "P2_1/c", "property": "magnetic order and moments", "units": {"net spin moment": "μB per formula unit", "spin moment of Eu": "μB"}, "notes": ["An atom's calculated moment is the spin within a sphere whose radius is about 0.4 of its shortest bond. That isn't what is measured: in an ionic crystal it leaves out part of the ion's spin, a tenth in one test. So no difference from a measured moment is worked out.", "The measured volume is a single paper's, mostly at room temperature, and other papers' can differ from it by 1 or 2%.", "A ground state's magnetic order is among collinear orders.", "A ground state's net spin moment is of the spins alone.", "A ground state's spin moment of Eu is of the spin within an atomic sphere.", "A hybrid's magnetic order is among a few collinear orders from r²SCAN's search.", "The starting structure is a measured one from the Crystallography Open Database, with 36 atoms in the primitive cell.", "Each ground state has the lowest of a few collinear magnetic orders, which needn't be the real crystal's.", "A method without structure_from relaxed the crystal itself. Its time sums all of its runs on this crystal, with any search of magnetic orders. A method with structure_from starts from that ground state, whose runs its time leaves out, and so does one with relaxed_again_from, which then relaxes the crystal by its own method. Runs on elements and free atoms, which many crystals share, are mostly left out too. Machines differ, so like runs' times can differ severalfold. K-points are counted before symmetry."], "notes_on_several_methods": [{"methods": ["AM05", "BLYP", "PBE", "PBEsol in VASP 6.6.1", "revPBE", "RPBE", "optB88-vdW", "rev-vdW-DF2", "rVV10", "vdW-DF2", "vdW-DF3-opt2"], "note": "The ground state's runs didn't search the filling of the open d or f shell, so a state of lower energy, perhaps with a gap, may have been missed."}], "caution": "Some of these results are doubtful; see the notes after them.", "calculated": {"the local density approximation": [{"method": "LDA", "program": "our DFT code", "qualified_as": {"net spin moment": "in its own antiferromagnetic order"}, "values": {"magnetic order": "antiferromagnetic", "net spin moment": 0.0, "spin moment of Eu": 6.68}, "volume_above_measured_percent": -9.1, "vCPU_hours": 7.8, "longest_run": "Our DFT code, LDA single point with band energies (36 atoms, 54 k-points, bands at 80 k-points, spin-polarised): 3.8 min on 16 vCPUs (AMD EPYC)"}], "GGAs": [{"method": "AM05", "program": "VASP 6.6.1", "qualified_as": {"net spin moment": "in its own antiferromagnetic order"}, "caution": "Some of these results are doubtful; see the notes after them.", "values": {"magnetic order": "antiferromagnetic", "net spin moment": 0.0, "spin moment of Eu": 6.71}, "volume_above_measured_percent": -1.6}, {"method": "BLYP", "program": "our DFT code", "qualified_as": {"magnetic order": "undecided", "net spin moment": "in its own antiferromagnetic order"}, "caution": "Some of these results are doubtful; see the notes after them.", "values": {"magnetic order": "antiferromagnetic", "net spin moment": 0.0, "spin moment of Eu": 6.78}, "volume_above_measured_percent": 11.8, "vCPU_hours": 13, "longest_run": "Our DFT code, BLYP relaxation (36 atoms, 54 k-points, spin-polarised, 12 steps): 12 min on 16 vCPUs (Intel Xeon)"}, {"method": "PBE", "program": "VASP 6.6.1", "qualified_as": {"magnetic order": "undecided", "net spin moment": "in its own antiferromagnetic order"}, "caution": "Some of these results are doubtful; see the notes after them.", "values": {"magnetic order": "antiferromagnetic", "net spin moment": 0.0, "spin moment of Eu": 6.73}, "volume_above_measured_percent": 2.7}, {"method": "PBE", "program": "our DFT code", "qualified_as": {"magnetic order": "undecided", "net spin moment": "in its own antiferromagnetic order"}, "caution": "Some of these results are doubtful; see the notes after them.", "values": {"magnetic order": "antiferromagnetic", "net spin moment": 0.0, "spin moment of Eu": 6.76}, "volume_above_measured_percent": 2.9, "vCPU_hours": 11, "longest_run": "Our DFT code, PBE single point (36 atoms, 96 k-points, spin-polarised): 3.7 min on 16 vCPUs (AMD EPYC)"}, {"method": "PBEsol", "program": "our DFT code", "qualified_as": {"magnetic order": "undecided", "net spin moment": "in its own antiferromagnetic order"}, "values": {"magnetic order": "antiferromagnetic", "net spin moment": 0.0, "spin moment of Eu": 6.71}, "volume_above_measured_percent": -4.3, "vCPU_hours": 8.4, "longest_run": "Our DFT code, PBEsol single point with band energies (36 atoms, 54 k-points, bands at 71 k-points, spin-polarised): 5.8 min on 16 vCPUs (Intel Xeon)"}, {"method": "PBEsol", "program": "VASP 6.6.1", "qualified_as": {"net spin moment": "in its own antiferromagnetic order"}, "values": {"magnetic order": "antiferromagnetic", "net spin moment": 0.0, "spin moment of Eu": 6.7}, "volume_above_measured_percent": -3.5}, {"method": "revPBE", "program": "our DFT code", "qualified_as": {"magnetic order": "undecided", "net spin moment": "in its own antiferromagnetic order"}, "caution": "Some of these results are doubtful; see the notes after them.", "values": {"magnetic order": "antiferromagnetic", "net spin moment": 0.0, "spin moment of Eu": 6.8}, "volume_above_measured_percent": 9.3, "vCPU_hours": 12, "longest_run": "Our DFT code, revPBE single point with band energies (36 atoms, 36 k-points, bands at 69 k-points, spin-polarised): 7.5 min on 16 vCPUs (Intel Xeon)"}, {"method": "RPBE", "program": "our DFT code", "qualified_as": {"magnetic order": "undecided"}, "caution": "Some of these results are doubtful; see the notes after them.", "values": {"magnetic order": "ferromagnetic", "net spin moment": 6.99, "spin moment of Eu": 6.81}, "volume_above_measured_percent": 11.4, "vCPU_hours": 13, "longest_run": "Our DFT code, RPBE single point (36 atoms, 72 k-points, spin-polarised): 3.5 min on 16 vCPUs (Intel Xeon)"}], "GGAs with dispersion forces": [{"method": "BEEF-vdW", "program": "VASP 6.6.1", "qualified_as": {"magnetic order": "undecided"}, "values": {"magnetic order": "ferromagnetic", "net spin moment": 7.0, "spin moment of Eu": 6.85}, "volume_above_measured_percent": 6.0}, {"method": "optB86b-vdW", "program": "VASP 6.6.1", "qualified_as": {"net spin moment": "in its own antiferromagnetic order"}, "values": {"magnetic order": "antiferromagnetic", "net spin moment": 0.0, "spin moment of Eu": 6.72}, "volume_above_measured_percent": -2.6}, {"method": "optB88-vdW", "program": "VASP 6.6.1", "qualified_as": {"net spin moment": "in its own antiferromagnetic order"}, "caution": "Some of these results are doubtful; see the notes after them.", "values": {"magnetic order": "antiferromagnetic", "net spin moment": 0.0, "spin moment of Eu": 6.73}, "volume_above_measured_percent": -1.0}, {"method": "PBE+D3", "program": "our DFT code", "qualified_as": {"magnetic order": "undecided", "net spin moment": "in its own antiferromagnetic order"}, "values": {"magnetic order": "antiferromagnetic", "net spin moment": 0.0, "spin moment of Eu": 6.73}, "volume_above_measured_percent": -3.9, "vCPU_hours": 9.1, "longest_run": "Our DFT code, PBE+D3 single point with band energies (36 atoms, 54 k-points, bands at 71 k-points, spin-polarised): 3.5 min on 16 vCPUs (AMD EPYC)"}, {"method": "rev-vdW-DF2", "program": "VASP 6.6.1", "qualified_as": {"net spin moment": "in its own antiferromagnetic order"}, "caution": "Some of these results are doubtful; see the notes after them.", "values": {"magnetic order": "antiferromagnetic", "net spin moment": 0.0, "spin moment of Eu": 6.72}, "volume_above_measured_percent": -1.9}, {"method": "revPBE+D3", "program": "our DFT code", "qualified_as": {"magnetic order": "undecided", "net spin moment": "in its own antiferromagnetic order"}, "caution": "Some of these results are doubtful; see the notes after them.", "values": {"magnetic order": "antiferromagnetic", "net spin moment": 0.0, "spin moment of Eu": 6.74}, "volume_above_measured_percent": -4.7, "vCPU_hours": 8.5, "longest_run": "Our DFT code, revPBE+D3 single point with band energies (36 atoms, 54 k-points, bands at 71 k-points, spin-polarised): 5.0 min on 16 vCPUs (Intel Xeon)"}, {"method": "rVV10", "program": "VASP 6.6.1", "qualified_as": {"magnetic order": "undecided", "net spin moment": "in its own antiferromagnetic order"}, "values": {"magnetic order": "antiferromagnetic", "net spin moment": 0.0, "spin moment of Eu": 6.7}, "volume_above_measured_percent": 0.9}, {"method": "vdW-DF-cx", "program": "VASP 6.6.1", "qualified_as": {"net spin moment": "in its own antiferromagnetic order"}, "caution": "Some of these results are doubtful; see the notes after them.", "values": {"magnetic order": "antiferromagnetic", "net spin moment": 0.0, "spin moment of Eu": 6.71}, "volume_above_measured_percent": -3.6}, {"method": "vdW-DF2", "program": "VASP 6.6.1", "qualified_as": {"magnetic order": "undecided", "net spin moment": "in its own antiferromagnetic order"}, "caution": "Some of these results are doubtful; see the notes after them.", "values": {"magnetic order": "antiferromagnetic", "net spin moment": 0.0, "spin moment of Eu": 6.75}, "volume_above_measured_percent": 8.8}, {"method": "vdW-DF3-opt2", "program": "VASP 6.6.1", "qualified_as": {"net spin moment": "in its own antiferromagnetic order"}, "caution": "Some of these results are doubtful; see the notes after them.", "values": {"magnetic order": "antiferromagnetic", "net spin moment": 0.0, "spin moment of Eu": 6.71}, "volume_above_measured_percent": -3.1}], "meta-GGAs": [{"method": "LAK", "program": "VASP 6.6.1", "qualified_as": {"magnetic order": "undecided"}, "values": {"magnetic order": "ferromagnetic", "net spin moment": 7.0, "spin moment of Eu": 6.88}, "volume_above_measured_percent": 3.5}, {"method": "r²SCAN", "program": "our DFT code", "qualified_as": {"magnetic order": "undecided"}, "values": {"magnetic order": "ferromagnetic", "net spin moment": 7.0, "spin moment of Eu": 6.84}, "volume_above_measured_percent": 0.0, "vCPU_hours": 9.6, "longest_run": "Our DFT code, r²SCAN single point (72 atoms, 24 k-points, spin-polarised): 3.8 min on 16 vCPUs (Intel Xeon)"}, {"method": "r²SCAN", "program": "VASP 6.6.1", "qualified_as": {"magnetic order": "undecided"}, "values": {"magnetic order": "ferromagnetic", "net spin moment": 7.0, "spin moment of Eu": 6.81}, "volume_above_measured_percent": -0.1}, {"method": "r²SCAN+D3", "program": "our DFT code", "qualified_as": {"magnetic order": "undecided"}, "values": {"magnetic order": "ferromagnetic", "net spin moment": 7.0, "spin moment of Eu": 6.82}, "volume_above_measured_percent": -3.0, "vCPU_hours": 11, "longest_run": "Our DFT code, r²SCAN+D3 single point with band energies (36 atoms, 48 k-points, bands at 71 k-points, spin-polarised): 5.3 min on 16 vCPUs (Intel Xeon)"}, {"method": "r²SCAN+D4", "program": "our DFT code", "qualified_as": {"magnetic order": "undecided"}, "values": {"magnetic order": "ferromagnetic", "net spin moment": 7.0, "spin moment of Eu": 6.83}, "volume_above_measured_percent": -1.8, "vCPU_hours": 11, "longest_run": "Our DFT code, r²SCAN+D4 single point with band energies (36 atoms, 48 k-points, bands at 71 k-points, spin-polarised): 5.4 min on 16 vCPUs (Intel Xeon)"}, {"method": "r²SCAN+rVV10", "program": "our DFT code", "qualified_as": {"magnetic order": "undecided"}, "values": {"magnetic order": "ferromagnetic", "net spin moment": 7.0, "spin moment of Eu": 6.82}, "volume_above_measured_percent": -2.9, "vCPU_hours": 13, "longest_run": "Our DFT code, r²SCAN+rVV10 relaxation (36 atoms, 24 k-points, spin-polarised, 10 steps): 8.2 min on 16 vCPUs (Intel Xeon)"}], "hybrid functionals": [{"method": "B3LYP", "program": "our DFT code", "qualified_as": {"magnetic order": "its energy against the other sort of order wasn't established"}, "values": {"magnetic order": "ferromagnetic", "net spin moment": 7.0, "spin moment of Eu": 6.93}, "volume_above_measured_percent": 9.8, "vCPU_hours": 18, "longest_run": "Our DFT code, B3LYP single point (36 atoms, 2 k-points, spin-polarised): 14 min on 16 vCPUs (Intel Xeon)"}, {"method": "HSE06", "program": "our DFT code", "qualified_as": {"magnetic order": "its energy against the other sort of order wasn't established"}, "values": {"magnetic order": "ferromagnetic", "net spin moment": 7.0, "spin moment of Eu": 6.93}, "volume_above_measured_percent": 2.6, "vCPU_hours": 18, "longest_run": "Our DFT code, HSE06 single point (36 atoms, 2 k-points, spin-polarised): 18 min on 16 vCPUs (Intel Xeon)"}, {"method": "HSE06+D3", "program": "our DFT code", "qualified_as": {"magnetic order": "its energy against the other sort of order wasn't established"}, "values": {"magnetic order": "ferromagnetic", "net spin moment": 7.0, "spin moment of Eu": 6.91}, "volume_above_measured_percent": -6.1, "vCPU_hours": 18, "longest_run": "Our DFT code, HSE06+D3 single point (36 atoms, 2 k-points, spin-polarised): 13 min on 16 vCPUs (Intel Xeon)"}, {"method": "HSEsol", "program": "our DFT code", "qualified_as": {"magnetic order": "its energy against the other sort of order wasn't established"}, "values": {"magnetic order": "ferromagnetic", "net spin moment": 7.0, "spin moment of Eu": 6.91}, "volume_above_measured_percent": -2.6, "vCPU_hours": 38, "longest_run": "Our DFT code, HSEsol relaxation (36 atoms, 2 k-points, spin-polarised, 7 steps): 58 min on 16 vCPUs (AMD EPYC)"}, {"method": "PBE0", "program": "our DFT code", "qualified_as": {"magnetic order": "its energy against the other sort of order wasn't established"}, "values": {"magnetic order": "ferromagnetic", "net spin moment": 7.0, "spin moment of Eu": 6.93}, "volume_above_measured_percent": 2.5, "vCPU_hours": 18, "longest_run": "Our DFT code, PBE0 single point (36 atoms, 2 k-points, spin-polarised): 15 min on 16 vCPUs (Intel Xeon)"}, {"method": "r²SCAN0", "program": "our DFT code", "qualified_as": {"magnetic order": "its energy against the other sort of order wasn't established"}, "values": {"magnetic order": "ferromagnetic", "net spin moment": 7.0, "spin moment of Eu": 6.95}, "volume_above_measured_percent": 0.8, "vCPU_hours": 17, "longest_run": "Our DFT code, r²SCAN0 single point (36 atoms, 2 k-points, spin-polarised): 13 min on 16 vCPUs (AMD EPYC)"}, {"method": "r²SCANh", "program": "our DFT code", "qualified_as": {"magnetic order": "its energy against the other sort of order wasn't established"}, "values": {"magnetic order": "ferromagnetic", "net spin moment": 7.0, "spin moment of Eu": 6.91}, "volume_above_measured_percent": 0.4, "vCPU_hours": 17, "longest_run": "Our DFT code, r²SCANh single point (36 atoms, 2 k-points, spin-polarised): 15 min on 16 vCPUs (Intel Xeon)"}]}, "without_a_value": [{"methods": ["r²SCAN in ABINIT"], "why": "It gave no result. It was stopped before it finished."}, {"methods": ["SCAN in VASP"], "why": "Our set-up doesn't run it."}, {"methods": ["revTPSS in VASP"], "why": "Our set-up doesn't run it."}, {"methods": ["MS2 in VASP"], "why": "Our set-up doesn't run it."}, {"methods": ["r²SCAN-L in VASP"], "why": "Our set-up doesn't run it."}, {"methods": ["OFR2 in VASP"], "why": "Our set-up doesn't run it."}, {"methods": ["linear response for U and V", "linear response for U and V in r²SCAN"], "why": "Our set-up doesn't run it: Linear response is set up here to give a U to the d shells of Sc to Cu, Y to Ag and Hf to Au, and this crystal has none of those."}], "notes_on_the_results": {"notes_on_several_methods": [{"methods": ["AM05", "PBE in VASP 6.6.1", "PBEsol in VASP 6.6.1", "optB88-vdW", "rev-vdW-DF2", "revPBE+D3", "vdW-DF-cx", "vdW-DF2", "vdW-DF3-opt2"], "note": "The order that is lowest in the list has no final run to set against this one, so the pattern of the opposed spins is in doubt."}, {"methods": ["BLYP", "PBE", "revPBE", "RPBE", "vdW-DF2"], "note": "Its relaxation moved far from the starting structure, so its bonding may differ from the real crystal's."}]}}